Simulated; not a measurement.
{"formula": "K4SnO4", "space_group": "P-1", "property": "point defect", "of": {"defect": "Sn on K's site", "site": ["K", "2i", 0.2224, 0.4604, 0.1157]}, "method": {"name": "r²SCAN supercell at one k-point, searched from several starting structures in PBEsol, corrected for its size, and set against HSE06's band edges", "program": "VASP 6.6.1, with our DFT code for the band edges and the permittivity, and pydefect 0.10.1 for the correction"}, "notes": ["The remaining notes are on the crystal's structure and ground state.", "The gap in r²SCAN is typically 20 to 30% too narrow, by our tests."], "caution": "Some of these results are doubtful; see the notes after them.", "structure": {"cell": {"a": 6.502, "b": 6.516, "c": 9.736, "alpha": 71.77, "beta": 79.76, "gamma": 67.15}, "sites": [["K", "2i", 0.2224, 0.4604, 0.1157], ["K", "2i", 0.2417, 0.2622, 0.5258], ["K", "2i", 0.2573, 0.9129, 0.3314], ["K", "2i", 0.2746, 0.0112, 0.9409], ["Sn", "2i", 0.2785, 0.6549, 0.7467], ["O", "2i", 0.0327, 0.7964, 0.8787], ["O", "2i", 0.1324, 0.66, 0.585], ["O", "2i", 0.4641, 0.3419, 0.8544], ["O", "2i", 0.4679, 0.8468, 0.6921]], "relaxed_in": "r²SCAN", "starting_structure": "a measured one from the Crystallography Open Database"}, "values": {"host_band_gap_eV": 4.01, "stable_charges": [3, 1], "further_charges_may_be_stable": true, "transition_levels": [{"charges": "+3/+1", "above_valence_band_eV": 1.37, "below_conduction_band_eV": 2.63}], "formation_energy_with_fermi_level_at_valence_band_top_eV": {"+3": -4.51, "+2": -3.03, "+1": -1.76}, "formation_energy_with_fermi_level_in_mid_gap_eV": 0.24, "growth_for_these_energies": {"favours_the_defect": "most", "chemical_potentials_from_elements_at_0_K_eV": {"Sn": -0.5, "K": -0.75}, "in_equilibrium_with": ["solid K₂SnO₃ from the Materials Project", "solid K₂SnO₂ (structure by analogy)"]}, "opposite_growth": {"chemical_potentials_from_elements_at_0_K_eV": {"Sn": -5.64, "K": -1.14}, "in_equilibrium_with": ["solid K₂O from the Materials Project", "solid K₂O₂ from the Materials Project"], "adds_to_formation_energy_eV": 4.74}, "capture_of_a_carrier": {"charge_before": 3, "captures": "electron", "zero_phonon_line_eV": 2.53, "relaxation_energy_eV": 1.12, "mean_phonon_energy_meV": 29, "huang_rhys_factor": 39.0, "classical_barrier_to_nonradiative_capture_eV": 0.45, "emission_peak_if_radiative_eV": 1.41, "emission_width_at_300_K_eV": 0.59}}, "ground_state": {"method": "r²SCAN", "program": "our DFT code", "energy_above_hull_meV_per_atom": 0, "magnetic_order": "none"}, "notes_on_the_results": {"notes": ["Charges from +3 to +1 were calculated, in a supercell of 54 atoms whose images lie 10.7 Å apart. There, at one mean-value k-point, away from Γ, VASP relaxed 13 defect structures with PBEsol, and then, with r²SCAN, the best at each charge that the defect held. A relaxation stops, often at its first step in the second functional, once it is predicted to gain under 4 meV more in the first or 8 meV in the second, and that gain is counted. One that runs out of steps may have up to 50 meV left. The size correction (after Kumagai and Oba) uses a static permittivity of 6.7 to 8.1 by axis. Of three sites it is on the one that is lowest at a charge of +3, by 0.08 and 0.24 eV in PBEsol. Its other charges were started only there, and on another site its levels may differ. Of the four sites that K has, only three were calculated.", "Aligned by the mean electrostatic potential, HSE06's valence-band top lies 0.77 eV below r²SCAN's, and its conduction-band bottom 0.29 eV above r²SCAN's, whose gap is 2.96 eV with the supercell's settings. These values leave out spin–orbit coupling, which hardly changes the ground state's gap. Unless it is said below, a deep level stays put while those edges move, so its depth changes by that edge's shift.", "The level (+3/+1) takes more than one electron at once (negative U), and there the charge +2 lies 0.11 eV higher. It isn't known whether the defect can turn negative.", "At a charge of +3, it has 5 O at 2.02 to 2.10 Å, where K had 5 O at 2.72 to 2.90 Å, and lies 0.5 Å off the site, and 4 O atoms have moved 0.7 to 0.9 Å towards the defect's site. At a charge of +1, it has 3 O at 2.13 to 2.18 Å, where K had 5 O at 2.72 to 2.90 Å (of which 2 O are now 2.96 to 3.30 Å away), and one O atom has moved 0.8 Å towards the defect's site.", "At a charge of +3 the defect can capture an electron from the conduction-band bottom, which frees 2.53 eV. The atoms then move, by 4.6 amu^½ Å in mass-weighted distance, and give 1.12 eV to phonons, so the emission peaks at 1.41 eV. Of that relaxation, 0.49 eV is the correction for the cell's size, mostly for the ions' polarisation beyond it. The motion and its forces are only those within the cell. By the forces that set off that motion, the phonons' mean energy is 29 meV, and so the Huang–Rhys factor is 39. That makes the band 0.42 eV wide at half its height in the cold, and 0.59 eV at 300 K. The two states' parabolas cross 0.45 eV up, which is the classical barrier to capture without light. Any error in HSE06's gap passes into these energies. This capture is at the level (+3/+2), 1.48 eV above the valence-band top and 2.53 eV below the conduction-band bottom. That isn't among the levels above, since the state at a charge of +2 misses being stable by 0.11 eV where it comes nearest. In that state, with one unpaired electron and 49% of the atoms' spin on one Sn and one O, it has 5 O at 2.13 to 2.35 Å, where K had 5 O at 2.72 to 2.90 Å, and 3 O atoms have moved 0.6 to 0.7 Å towards the defect's site. Stiff modes rule the phonons' mean energy, so the Huang–Rhys factor is a lower bound. In our tests in GaN, this method's emission peaks were 0.15 to 0.9 eV too low.", "These further numbers aren't settled. With a calculated band mass of 0.47 free-electron masses, a hydrogen-like model would bind the electron at a charge of 0 by roughly 0.12 eV.", "No charge more negative than +1 was calculated. The defect may rearrange again to take more carriers, so which of those are stable isn't known.", "These numbers aren't settled, and are only for information. With the Fermi level at the valence-band top, the formation energy came out at 2.13 eV or less at a charge of 0. A bound isn't a run's energy, but that of the next charge with a weakly bound carrier added.", "O₂ is taken as no richer than at 1000 K and 1 bar, and all else is at 0 K. With the Fermi level less than 1.76 eV above the valence-band top its energy is below zero, so it would form until it had pushed the Fermi level back.", "The size correction reaches 3.2 eV, so the energy at a charge of +3 and +2 is less sure. Only the nearest neighbours are listed, so longer bonds may be left out. HSE06 often makes so wide a gap too narrow, by a few tenths of an eV or, in the widest, by over 2 eV, so levels may lie further from one edge or both than is given, and one just inside the true gap may be missed. The edges' error also passes into the formation energies of charged states, and of those with a shallow or localised carrier."], "on_the_method": {"known_error": "This sort of defect wasn't checked systematically, but donors' levels deeper than 0.1 eV were 0.4 eV from measured ones on average, and anion vacancies' 0.6 eV; formation energies were 0.5 eV off for Schottky and Frenkel pairs, nearly all in halides, and a like calculation of neutral oxygen vacancies was 0.8 eV off."}}, "run_times": {"this_property": ["Our DFT code, r²SCAN single point (18 atoms, 32 k-points): 11 s on 4 vCPUs (AMD EPYC 9R14).", "Our DFT code, HSE06 single point with band energies (18 atoms, 32 k-points, bands at 1 k-point): 6.8 min on 16 vCPUs (AMD EPYC).", "Our DFT code, r²SCAN single point with band energies (18 atoms, 60 k-points, bands at 4 k-points): 9 s on 16 vCPUs (AMD EPYC).", "Our DFT code, r²SCAN DFPT Γ-point phonons, permittivity and Born charges with their ground state (18 atoms, 32 k-points, further k-points of its own for the field's response): 52 s on 16 vCPUs (AMD EPYC).", "pydefect, finite-size charge corrections, 18 runs: 2 to 3 s each on 4 vCPUs, summing to 37 s.", "Its runs, timed or not, include those on the perfect crystal, and any on an element, but not those behind its hull of competing phases."]}}